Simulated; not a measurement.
{"formula": "Na2MnSiO4", "space_group": "Pc", "property": "band gap", "method": {"name": "HSE06, without phonons or spin–orbit coupling", "program": "dft", "known_error": "We have no test on such salts of divalent manganese, and in our tests on ten ionic halides without moments, to which it gave 4 to 6 eV, HSE06 was 1.1 to 2.6 eV narrower than the measured band gap."}, "notes": ["Whether the gap is direct is judged in the zone of the magnetic cell, which is twice as large as the crystal's primitive cell and folds its bands.", "Excitations within a partly filled d shell can absorb light far below this gap.", "The remaining notes are on the crystal's structure and ground state.", "r²SCAN+U can choose the wrong magnetic order, or give one to a crystal that really has none."], "structure": {"cell": {"a": 5.327, "b": 5.636, "c": 8.753, "beta": 127.24}, "sites": [["Na", "2a", 0, 0.1642, 0], ["Na", "2a", 0.2517, 0.3187, 0.7554], ["Mn", "2a", 0.7369, 0.3181, 0.2472], ["Si", "2a", 0.4858, 0.1843, 0.5016], ["O", "2a", 0.1601, 0.2036, 0.4811], ["O", "2a", 0.4206, 0.2959, 0.3075], ["O", "2a", 0.5884, 0.0953, 0.0224], ["O", "2a", 0.7641, 0.3312, 0.6946]], "relaxed_in": "r²SCAN+U (U = 1.7 eV on Mn)", "starting_structure": "a calculated one from the Open Quantum Materials Database"}, "values": {"band_gap_eV": 4.02, "gap_type": "indirect", "least_direct_gap_eV": 4.05, "sizes_of_the_largest_moments_within_atomic_spheres_μB": {"Mn": 4.05}}, "ground_state": {"method": "r²SCAN+U", "program": "dft", "energy_above_hull_meV_per_atom": 0, "band_gap_eV": 3.04, "magnetic_order": "antiferromagnetic"}, "run_times": {"this_property": ["HSE06 single point with band energies (32 atoms, 16 k-points, bands at 2 k-points, spin-polarised): 1.7 min on 16 vCPUs (AMD EPYC)."]}}